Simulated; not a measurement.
{"title": "The binding of Ni–C pairs in Mo", "host": {"structure": "body-centred cubic", "space_group": "Im-3m (229)", "sites_in_the_supercell": 108, "its_shortest_side_Å": 13.4}, "method": "Plane-wave PAW DFT in VASP 6.6.1, at 0 K and with no zero-point energy, in one periodic supercell of the ideal crystal. The learned potential PET-MAD proposed starts, and r²SCAN relaxed them. PBEsol and RPBE are single points on those structures, scaled to each one's own volume, and might themselves prefer others. All three share r²SCAN's corrections for a denser k-mesh and for elastic images. Relaxations were at a fixed lattice, at 420 eV on a 2×2×2 Γ-centred mesh. The pairs' began shaken, and any symmetry that they nearly ended with was then made exact. The guests' values are from final single points at 500 eV, on a 3×3×3 Γ-centred mesh, with Gaussian smearing of 0.2 eV extrapolated to none. The denser mesh is 5×5×5 Γ-centred, with r²SCAN's density held, so VASP warns of its stress and forces, which aren't used. The potential relaxed 37 placings of the pair, and r²SCAN 3 of those: the nearest few, and the potential's lowest. So a lower form, or a bound one further apart, can have been missed. Sites are compared without the correction for images, with a replaced atom going to the bulk. Alone, Ni was first relaxed without spin, and then given a starting moment in the final point. No lone moment over 0.15 μB lasted, and the pairs ran without spin. A run with spin began with a few cycles of PBEsol+U, which aren't meant to converge, so that its moments started full. No value has a U.", "definitions": "A binding energy is the total energy of the two lone guests' cells, less that of the pair's cell and the perfect one, so it's positive where they attract. It's corrected for each cell's elastic energy with its periodic images, by point dipoles in an anisotropic continuum, from r²SCAN's stresses and stiffness in all three methods. Each guest is on the site that r²SCAN found lowest for it alone, of those listed as tried, and may shift in a pair. Only the lowest place of each sort is given, and another, such as a second kind of void, can lie within 0.03 eV. The host lacks only the atoms that the guests replace. No further vacancy, antisite or third guest takes part, and nothing precipitates, though any of those may lie far lower. Spins are collinear, with no spin–orbit coupling. A relaxation volume is that by which the free crystal would swell, and a moment is that in the atom's own sphere. A guest's neighbours are the host's atoms up to 0.35 Å beyond its nearest. A lone guest's offset of under 0.1 Å from its site may only be left from a shaken start.", "lab_check": "Pairs of a substitutional and an interstitial guest missed our mark against measurements. For O with Ti, V and Ta in Nb, r²SCAN binds too weakly by 0.19, 0.14 and 0.24 eV (27, 25 and 80%), so its mean error is 37% of their mean binding, where the mark was 30%. The signs and the order are right. Those measurements (Lauf and Altstetter, Acta Metall. 27, 1979) rest on a model of trapping in alloys of a few per cent. No other host, and no interstitial but O, was checked.", "known_errors": "The cell's size is probably the largest error. Going from 108 to 256 atoms moved r²SCAN's binding energy of the closest pair by 0.004 eV (2%) for Al–Al in Cu and 0.005 (10%) for Cu–Cu in Al, but by 0.08 (48%) for Ti–O in Al, whose greatest fell by 0.06 (60%). So one of under about 0.1 eV may be the cell's, even where the methods agree. Relaxing at the coarser settings can leave 0.02 eV, which is 20% of a weak binding of 0.1 eV. In five cases, denser meshes moved r²SCAN's by up to 0.024 eV (at most 14% of a case's largest), and the other two methods', with the shared correction, by up to 0.04 (at most 42%). In two, a higher cutoff with harder datasets moved them by up to 0.008 eV (5%). Those tests moved a lone guest's relaxation volume by up to 1.3 Å³ (20%). A harder search with the same potential, from another seed, found no lower pair in 6 of 6 cases. All these tests were in Al or Cu, but for one of the self-consistent mesh in Mo. Halving the smearing moves a binding energy by 0.005 eV on average (5% of a weak one), and by up to 0.025. No second code has repeated these values.", "host's_volume_per_atom_Å³": {"r²SCAN": 15.7, "PBEsol": 15.36, "RPBE": 16.04}, "lone_guests_in_r²SCAN": {"Ni": {"site": "in place of Mo", "neighbours_Å": "8 Mo at 2.74", "off_its_site_Å": 0.0, "Bader_charge": -0.43, "moment_μB": 0.0, "relaxation_volume_Å³": -4.0, "principal_elastic_dipoles_eV": [-6.8, -6.8, -6.8]}, "C": {"site": "between the sites", "other_sites_tried_eV_above_it": {"off-centre in a vacancy of Mo": 1.43}, "neighbours_Å": "2 Mo at 1.95, 4 Mo at 2.18", "Bader_charge": -1.49, "relaxation_volume_Å³": 8.7, "principal_elastic_dipoles_eV": [8.5, 8.5, 27.2]}}, "pairs": [{"distance_Å": 1.83, "binding_energy_eV": {"r²SCAN": 1.166, "PBEsol": 1.162, "RPBE": 0.972}, "of_which_the_corrections_eV": {"for_images": -0.031, "to_the_densest_mesh": -0.004}, "r²SCAN": {"shared_neighbours": 4, "change_in_relaxation_volume_Å³": -2.4, "host's_largest_move_Å": 0.32, "Ni": {"neighbours_Å": "4 Mo at 2.57, 1 Mo at 2.74, 4 Mo at 2.92", "off_its_site_Å": 0.42, "Bader_charge": -0.31}, "C": {"neighbours_Å": "1 Mo at 2.06, 4 Mo at 2.15", "Bader_charge": -1.37}}}, {"distance_Å": 1.96, "binding_energy_eV": {"r²SCAN": 0.085, "PBEsol": 0.027, "RPBE": 0.036}, "of_which_the_corrections_eV": {"for_images": -0.018, "to_the_densest_mesh": 0.017}, "r²SCAN": {"shared_neighbours": 4, "change_in_relaxation_volume_Å³": 0.4, "host's_largest_move_Å": 0.36, "Ni": {"neighbours_Å": "4 Mo at 2.76, 2 Mo at 2.84, 2 Mo at 2.85, 2 Mo at 2.93", "off_its_site_Å": 0.17, "Bader_charge": -0.19}, "C": {"neighbours_Å": "2 Mo at 1.94, 2 Mo at 2.15", "Bader_charge": -1.38}}}, {"distance_Å": 3.59, "binding_energy_eV": {"r²SCAN": 0.129, "PBEsol": 0.138, "RPBE": 0.131}, "of_which_the_corrections_eV": {"for_images": -0.018, "to_the_densest_mesh": 0.014}, "r²SCAN": {"shared_neighbours": 2, "change_in_relaxation_volume_Å³": 0.1, "host's_largest_move_Å": 0.39, "Ni": {"neighbours_Å": "2 Mo at 2.67, 4 Mo at 2.75, 2 Mo at 2.83", "off_its_site_Å": 0.1, "Bader_charge": -0.42}, "C": {"neighbours_Å": "1 Mo at 1.95, 1 Mo at 1.96, 2 Mo at 2.16, 2 Mo at 2.19", "Bader_charge": -1.5}}}], "greatest_binding_energy_of_these_eV": {"r²SCAN": 1.166, "PBEsol": 1.162, "RPBE": 0.972}, "the_methods'_agreement": {"the_closest_form": "attracts in r²SCAN, PBEsol and RPBE", "each_method's_lowest_form": "attracts in r²SCAN, PBEsol and RPBE", "methods_that_prefer_another_form_than_r²SCAN's_by_over_0.02_eV": "none"}, "pairing_constant": {"about": "The number of pairs over the product of the lone guests' numbers, all three counted per host atom, in a dilute solution at equilibrium. It's summed over the listed forms that bind, each by its number of orientations, and has no vibrational or magnetic entropy, so it's good only to an order of magnitude at best. It's less sure where a lone guest rattles on its site, as F does in Cu, whose 24 orientations could as well count as one. The guests may not move fast enough to reach it.", "log10_at_100_°C": {"r²SCAN": 16.0, "PBEsol": 16.0, "RPBE": 13.4}, "log10_at_400_°C": {"r²SCAN": 9.0, "PBEsol": 9.0, "RPBE": 7.6}}, "atoms_near_r²SCAN's_lowest_pair_Å": "Ni 0.00 0.00 0.00; C 0.00 -1.83 0.00; Mo 0.00 -3.89 0.00; Mo -1.51 -1.99 1.51; Mo 1.51 -1.99 -1.51; Mo 1.51 -1.99 1.51; Mo -1.51 -1.99 -1.51; Mo 1.61 1.20 1.61; Mo -1.61 1.20 1.61; Mo -1.61 1.20 -1.61; Mo 1.61 1.20 -1.61; Mo 0.00 2.74 0.00; Mo 3.13 -0.38 0.00; Mo -3.13 -0.38 0.00; Mo 0.00 -0.38 3.13; Mo 0.00 -0.38 -3.13", "doubts": ["Some of these results are doubtful; see the notes after them."], "notes_on_the_results": {"doubts": ["r²SCAN's binding energy is still +0.13 eV in the farthest form, so further shells, and the guests' periodic images, may matter too."]}, "run_times": ["a reference's energy against its size, by r²SCAN in VASP (1 atoms): 62 s on 32 vCPUs (AMD EPYC).", "a reference's energy against its size, by PBEsol in VASP (1 atoms): 46 s on 32 vCPUs (AMD EPYC).", "a reference's energy against its size, by RPBE in VASP (1 atoms): 48 s on 32 vCPUs (AMD EPYC).", "a relaxation by r²SCAN at the quick settings, in VASP, 9 runs (108 to 109 atoms): 2,053 to 13,450 s each on 32 vCPUs (AMD EPYC, Intel Xeon).", "the strained host, for its stiffness, by r²SCAN in VASP, 6 runs (1 atoms): 311 to 1,766 s each on 32 vCPUs (AMD EPYC).", "tests of the perfect cell for a distortion and a moment, by r²SCAN in VASP (108 atoms): 12,443 s on 32 vCPUs (AMD EPYC).", "a single point by r²SCAN at the final settings, and on a denser mesh with its density held, in VASP, 7 runs (108 to 109 atoms): 4,574 to 23,011 s each on 32 vCPUs (AMD EPYC, Intel Xeon).", "a search with the learned potential PET-MAD, 6 runs: 36 to 102 s each on 8 vCPUs (AMD EPYC, Intel Xeon).", "a single point by PBEsol at the final settings, in VASP, 6 runs (108 to 109 atoms): 833 to 3,473 s each on 32 vCPUs (AMD EPYC).", "a single point by RPBE at the final settings, in VASP, 6 runs (108 to 109 atoms): 1,479 to 3,764 s each on 32 vCPUs (AMD EPYC, Intel Xeon)."]}